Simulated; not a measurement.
{"formula": "C16H14N4S2", "space_group": "Pc", "property": "orbital make-up of the electronic states", "method": {"name": "r²SCAN+rVV10, with Löwdin's projections of the states", "program": "our DFT code", "known_error": "In our tests on 61 crystals, our DFT code and VASP agreed within 0.05 eV on a centre and 1 point on a share nine times in ten, but another choice of orbitals often changes a share by 10 to 60% of itself, and typically moves a centre by 0.1 eV, or by 0.3 for an early metal's d and 0.7 for a metal's p."}, "notes": ["Our DFT code projects the states on free atoms' orbitals, made orthogonal by Löwdin's method, and our own script averages over energy, so counts and shares are approximate.", "A shell's centre is the mean energy of the middle 80% of its filled states, over all its element's atoms, and its marks are the means around their 10% and 90% points. Its count includes its share of the bonds, so a formally empty shell has one too.", "What a shell has below the lowest energy that is counted, as in the 2s bands of N, O and F, is left out, so its count can be short.", "Energies are from the valence-band top, and states are counted down to −12 eV. A shell may have gaps between its marks, so its centre is a mean and needn't be a level. Weight in a distant band can pull a mark far out, and the centre too.", "The shares of the highest filled and the lowest empty state are means over any states that are degenerate with them. Those within 0.3 eV can differ, since a flatter band nearby can outweigh that state.", "The rest of the states lies in shells that aren't named, such as most elements' outer s, or in no orbital, as between the atoms.", "The remaining notes are on the crystal's structure and ground state.", "In a crystal of molecules, the gap in r²SCAN+rVV10 was typically 35 to 45% narrower than by G₀W₀ in our tests."], "structure": {"cell": {"a": 13.866, "b": 4.485, "c": 12.024, "beta": 103.61}, "sites": [["C", "2a", 0, -0.0109, 0], ["C", "2a", 0.0603, 0.1134, 0.602], ["C", "2a", 0.1281, 0.2554, 0.9651], ["C", "2a", 0.1577, -0.0168, 0.1274], ["C", "2a", 0.292, 0.4084, 0.4404], ["C", "2a", 0.3666, 0.4178, 0.8944], ["C", "2a", 0.3713, 0.4561, 0.7806], ["C", "2a", 0.4343, 0.2261, 0.9643], ["C", "2a", 0.4414, 0.3022, 0.7375], ["C", "2a", 0.5055, 0.0727, 0.9216], ["C", "2a", 0.5078, 0.1102, 0.8071], ["C", "2a", 0.5773, 0.1375, 0.4955], ["C", "2a", 0.7112, 0.4581, 0.2616], ["C", "2a", 0.7424, 0.1787, 0.1182], ["C", "2a", 0.8107, 0.4694, 0.7971], ["C", "2a", 0.8731, 0.4098, 0.2338], ["H", "2a", 0.0325, 0.2596, 0.6586], ["H", "2a", 0.21, 0.0902, 0.7048], ["H", "2a", 0.2993, 0.4458, 0.5314], ["H", "2a", 0.2997, 0.17, 0.4264], ["H", "2a", 0.3201, 0.3925, 0.2256], ["H", "2a", 0.4318, 0.1969, 0.0533], ["H", "2a", 0.4449, 0.3335, 0.6492], ["H", "2a", 0.5617, -0.0117, 0.7723], ["H", "2a", 0.5661, 0.3644, 0.4619], ["H", "2a", 0.5691, 0.1406, 0.5833], ["H", "2a", 0.6575, 0.4557, 0.8063], ["H", "2a", 0.8386, 0.3294, 0.8708], ["H", "2a", 0.9524, 0.4528, 0.2577], ["H", "2a", 0.9229, 0.0795, 0.4735], ["N", "2a", 0.0328, 0.1742, 0.9307], ["N", "2a", 0.1931, 0.1682, 0.0592], ["N", "2a", 0.6755, 0.2805, 0.1719], ["N", "2a", 0.8399, 0.2351, 0.1436], ["S", "2a", 0.1633, 0.5109, 0.871], ["S", "2a", 0.7074, 0.0654, 0.5015]], "relaxed_in": "r²SCAN+rVV10", "starting_structure": "a measured one from the Crystallography Open Database"}, "values": {"filled_shells": {"C 2p": {"electrons_per_atom": 2.7, "centre_eV": -4.95, "lower_mark_eV": -9.1, "upper_mark_eV": -1.4}, "H 1s": {"electrons_per_atom": 0.7, "centre_eV": -5.73, "lower_mark_eV": -9.6, "upper_mark_eV": -2.7}, "N 2p": {"electrons_per_atom": 3.6, "centre_eV": -3.66, "lower_mark_eV": -9.5, "upper_mark_eV": -0.6}, "S 3p": {"electrons_per_atom": 3.9, "centre_eV": -2.43, "lower_mark_eV": -6.2, "upper_mark_eV": -0.1}}, "shares_within_0.3_eV_of_the_valence_band_top_percent": {"S 3p": 57, "C 2p": 26, "N 2p": 15, "H 1s": 1, "the rest": 2}, "shares_within_0.3_eV_of_the_conduction_band_bottom_percent": {"C 2p": 62, "N 2p": 30, "H 1s": 1, "S 3p": 1, "the rest": 6}, "shares_of_the_highest_filled_state_percent": {"S 3p": 46, "C 2p": 37, "N 2p": 15, "H 1s": 1, "the rest": 2}, "shares_of_the_lowest_empty_state_percent": {"C 2p": 65, "N 2p": 25, "H 1s": 2, "S 3p": 1, "the rest": 7}}, "ground_state": {"method": "r²SCAN+rVV10", "program": "our DFT code", "energy_above_hull_meV_per_atom": 234, "magnetic_order": "none"}, "notes_on_the_results": {"notes": ["The remaining notes are on the crystal's structure and ground state.", "Its volume ends 7% smaller than in the measured structure from which it began. The calculation leaves out thermal and zero-point expansion."]}, "run_times": {"this_property": ["Our DFT code, r²SCAN+rVV10 single point with density of states (72 atoms, 54 k-points, 325-point k-mesh for the density of states): 2.9 min on 16 vCPUs (AMD EPYC)."]}}